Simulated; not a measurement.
{"formula": "RbI", "space_group": "Fm-3m", "property": "the gap and the moments in a hybrid functional", "method": {"name": "a hybrid functional, starting from the crystal as relaxed in r²SCAN+rVV10", "program": "dft", "settings": {"hybrid": "B3LYP"}, "run_in": "B3LYP", "as_run": ["The DFT code calculated the crystal as relaxed in r²SCAN+rVV10, with no atom moved, in B3LYP, which has 20% exact exchange at every range, with parameters fitted to molecules."], "in_general": "Bands and any moments are made self-consistent in the hybrid from the ground state's magnetic order, with atoms held and without spin–orbit coupling. The less a crystal screens, the more exact exchange it needs. In our tests against 125 nonmagnetic solids' measured gaps, HSE06 was mostly nearer where PBE0 gave under 5 eV, which averaged 0.5 too wide. PBE0 was nearer above. Beyond 6.5 eV both fell short. The DFT code gives the levels and the moments, and our own scripts find the band edges among them.", "caveats": ["Spin–orbit coupling, which is left out, may narrow this gap. In our tests on 207 iodides, pooled over methods from PBE and r²SCAN to hybrids and G₀W₀, it took 0.2 eV off the gap in the median, and up to 0.5."]}, "notes": ["The DFT code calculated the crystal as relaxed in r²SCAN+rVV10, with no atom moved, in B3LYP, which has 20% exact exchange at every range, with parameters fitted to molecules."], "structure": {"cell": {"a": 7.303}, "sites": [["Rb", "4a", 0, 0, 0], ["I", "4b", 0.5, 0.5, 0.5]], "relaxed_in": "r²SCAN+rVV10", "starting_structure": "a measured one from the Crystallography Open Database"}, "values": {"band_gap_by_B3LYP_in_eV": 5.27}, "notes_on_the_results": {"notes": ["Band gap (B3LYP): 5.27 eV, direct, at Γ. Spin–orbit coupling, which is left out, may narrow this gap. In our tests on 207 iodides, pooled over methods from PBE and r²SCAN to hybrids and G₀W₀, it took 0.2 eV off the gap in the median, and up to 0.5. r²SCAN+rVV10's own gap is 4.43 eV, and direct."]}, "run_times": {"this_calculation": ["B3LYP single point (2 atoms, 4×4×4 k-mesh): 4 s on 16 vCPUs (Intel Xeon)."]}}